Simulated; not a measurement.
{"material": "Al on β-Ga₂O₃(001)", "family": "contacts to zinc oxide and gallium oxide", "design": {"semiconductor": "beta-Ga2O3", "face": "(001)", "contact": "Al"}, "name": "Al on β-Ga₂O₃(001)", "semiconductor": "beta-Ga2O3", "semiconductor_face": "(001)", "contact": "Al", "contact_structure": "fcc", "contact_space_group": "Fm-3m", "spin": "none, so any magnetic order is left out", "terminating_element": null, "segregated_element": null, "method": "Periodic cells of alternating semiconductor and contact, each with two interfaces and its own orientation of the contact, which takes the strain. The learned potential PET-MAD chose each cell's endings and arrangement. The DFT code then relaxed all but the semiconductor's middle in r²SCAN (PAW, 480 eV). A barrier joins r²SCAN's Fermi level to the bulk's HSE06 band edges through the electrostatic potential in that middle. It and the interface energy are means of the cell's two interfaces. The interface energy is against the bulk semiconductor and the strained contact, whose strain energy is the learned potential's, at the chemical potentials given, which are in the middle of any range that is left free, and against the pure element for any added atoms. That with no reservoir has each cell at the potentials that favour it least, of those that the two crystals allow. A relaxation has settled once its forces are under 0.12 eV/Å and the next step promises under 0.03 eV, or once they are under 0.35 eV/Å and two steps have gained under 0.03 eV.", "check_against_measurements": {"summary": "This method failed its comparison with measurements on such contacts. Against published electron barriers of 28 contacts on ZnO and β-Ga₂O₃, it was 0.57 eV off (root mean square), and 0.28 eV too low on average. The difference between two contacts was 0.75 eV off, which is worse than the 0.25 eV of predicting none, as it makes barriers vary with the metal far more than measured ones do. Compounds and interface energies are unchecked. That comparison came before the search was made to favour stoichiometric faces, and a rerun of most of its cases was still worse than predicting none. The calculated gaps of ZnO and β-Ga₂O₃ are only 2.50 and 4.19 eV, against a measured 3.35 (as quoted in Allen's thesis, University of Canterbury, 2008) and 4.88 (as quoted by Mock et al., Physical Review B 96, 245205, 2017), so hole barriers are probably too low. So these values are this method's, and aren't known to be a real contact's.", "properties": {}}, "notes": ["every interface is clean and at 0 K; the search lets the outer 3 to 4 Å of each crystal mix, which for a reactive metal can take up most or all of the contact, as that may be only 11 Å thick", "the search is short and can miss the lowest arrangement, and the barriers have no image lowering or band bending", "the k-mesh is shifted to leave out the zone's centre, so states at a band's very edge aren't sampled; a negative barrier means that the Fermi level lies in the band, and its size is rough", "in choosing the cells, any more or less O than a stoichiometric face has was priced at whichever end of the semiconductor's range of chemical potentials favours it least"], "caution": "Some of these results are doubtful; see the notes after them.", "electron_barrier_eV": -0.05, "hole_barrier_eV": 4.23, "hse06_band_gap_eV": 4.19, "interface_energy_J_per_m2": -2.6, "interface_energy_with_no_reservoir_J_per_m2": -0.59, "values_are": "means over the cells", "cells_without_a_result": 0, "barrier_standard_error_eV": 0.14, "barrier_standard_error_is": "from the 0.27 eV by which such a contact's cells usually scatter", "chemical_potentials_against_the_elements_eV": {"Ga": -2.61, "O": -1.74, "Al": 0.0}, "cells": [{"contact_face": "(100)", "contact_strains_percent": [4.5, -0.7], "area_angstrom2": 74.5, "formula": "Al59Ga64O108", "electron_barrier_eV": -0.08, "hole_barrier_eV": 4.27, "interface_energy_J_per_m2": -2.97, "rough_electron_barriers_at_the_semiconductors_upper_and_lower_faces_from_the_field_in_its_middle_eV": [-0.3, 0.14], "k_mesh": [4, 2, 1], "largest_force_eV_per_angstrom": 0.085, "relaxation_settled": true, "thickest_mixed_layer_angstrom": 1.7, "contact_atoms": 59, "contact_atoms_over_3.6_angstrom_from_the_semiconductors": 30, "structure_from_the_learned_potential": {"lattice_angstrom": [[-1.519, 6.128, 0.0], [-12.153, 0.0, 0.0], [-5.082, -2.324, 38.038]], "species": ["Al", "Al", "Al", "Al", "Al", "Al", "Al", "Al", "Al", "Al", "Al", "Al", "O", "Al", "Al", "O", "Al", "Al", "Al", "Al", "O", "O", "O", "O", "O", "O", "O", "O", "Ga", "Ga", "O", "Ga", "Ga", "O", "O", "O", "Ga", "Ga", "Ga", "Ga", "O", "O", "O", "O", "O", "O", "O", "O", "Ga", "Ga", "Ga", "Ga", "O", "O", "O", "O", "Ga", "Ga", "Ga", "Ga", "O", "O", "O", "O", "O", "O", "O", "O", "Ga", "Ga", "Ga", "Ga", "O", "O", "O", "O", "Ga", "Ga", "Ga", "Ga", "O", "O", "O", "O", "O", "O", "O", "O", "Ga", "Ga", "Ga", "Ga", "O", "O", "O", "O", "Ga", "Ga", "Ga", "Ga", "O", "O", "O", "O", "O", "O", "O", "O", "Ga", "Ga", "Ga", "Ga", "O", "O", "O", "O", "Ga", "Ga", "Ga", "Ga", "O", "O", "O", "O", "O", "O", "O", "O", "Ga", "Ga", "Ga", "Ga", "O", "O", "O", "O", "Ga", "Ga", "Ga", "Ga", "O", "O", "O", "O", "O", "O", "O", "O", "Ga", "Ga", "Ga", "Ga", "O", "O", "O", "O", "Ga", "Ga", "Ga", "Ga", "O", "O", "O", "O", "O", "O", "O", "O", "Ga", "Ga", "Ga", "Ga", "Ga", "O", "O", "Ga", "O", "Ga", "O", "Ga", "O", "O", "O", "O", "O", "O", "O", "Al", "O", "Al", "Al", "Al", "Al", "O", "O", "Al", "Al", "Al", "Al", "Al", "Al", "Al", "Al", "Al", "Al", "Al", "Al", "Al", "Al", "Al", "Al", "Al", "Al", "Al", "Al", "Al", "Al", "Al", "Al", "Al", "Al", "Al", "Al", "Al", "Al", "Al", "Al", "Al", "Al", "Al", "Al"], "cartesian_positions_angstrom": [[-6.634, 1.098, -15.981], [-3.653, 0.192, -15.928], [-2.412, 5.697, -15.792], [-11.776, 5.188, -15.631], [-3.073, 3.081, -15.643], [-12.434, 2.564, -15.54], [-9.373, 1.85, -15.466], [-5.957, 3.746, -15.581], [-8.643, 4.618, -15.434], [-4.893, 1.61, -14.029], [-11.44, 0.769, -13.908], [-2.075, 1.111, -13.927], [-9.349, 5.086, -13.738], [-10.459, 3.624, -13.609], [-7.492, 2.774, -13.456], [-5.445, 0.241, -12.981], [-7.24, 0.242, -12.621], [-3.088, 5.339, -12.033], [-12.336, 5.209, -12.034], [-6.095, 5.194, -11.99], [-11.018, 4.001, -11.939], [-7.325, 3.898, -11.954], [-4.546, 4.301, -11.819], [-1.672, 4.26, -11.758], [-7.542, 0.094, -10.87], [-10.642, 0.091, -10.638], [-1.527, 0.156, -10.577], [-4.529, 0.012, -10.544], [-10.658, 3.333, -10.189], [-7.597, 3.314, -10.165], [-9.13, 2.331, -10.152], [-4.567, 3.371, -10.105], [-1.555, 3.337, -10.082], [-3.074, 2.343, -10.013], [-6.056, 2.325, -10.008], [-12.181, 2.351, -9.969], [-9.075, 0.424, -9.608], [-6.08, 0.431, -9.523], [-12.152, 0.47, -9.447], [-3.04, 0.464, -9.425], [-10.598, 4.674, -8.913], [-7.628, 4.648, -8.877], [-1.526, 4.675, -8.8], [-4.547, 4.663, -8.786], [-7.602, 0.627, -8.221], [-10.622, 0.622, -8.134], [-4.569, 0.617, -8.092], [-1.523, 0.64, -8.081], [-9.117, 4.813, -7.453], [-12.152, 4.857, -7.416], [-6.078, 4.84, -7.398], [-3.038, 4.848, -7.383], [-9.113, 2.896, -7.221], [-6.086, 2.917, -7.177], [-3.04, 2.926, -7.157], [-12.144, 2.937, -7.167], [-7.598, 1.924, -6.823], [-10.634, 1.942, -6.801], [-4.562, 1.953, -6.782], [-1.513, 1.974, -6.771], [-1.512, 5.212, -6.266], [-10.619, 5.19, -6.299], [-7.615, 5.188, -6.293], [-4.564, 5.206, -6.262], [-10.632, 1.483, -5.044], [-7.598, 1.478, -5.058], [-4.56, 1.479, -5.034], [-1.517, 1.481, -5.031], [-1.519, 4.751, -4.484], [-10.634, 4.751, -4.484], [-7.596, 4.751, -4.484], [-4.557, 4.751, -4.484], [-12.153, 3.757, -4.196], [-9.115, 3.757, -4.196], [-6.076, 3.757, -4.196], [-3.038, 3.757, -4.196], [-12.153, 1.848, -3.866], [-9.115, 1.848, -3.866], [-6.076, 1.848, -3.866], [-3.038, 1.848, -3.866], [-1.519, 6.085, -3.178], [-10.634, 6.085, -3.178], [-7.596, 6.085, -3.178], [-4.557, 6.085, -3.178], [-10.634, 2.013, -2.462], [-7.596, 2.013, -2.462], [-4.557, 2.013, -2.462], [-1.519, 2.013, -2.462], [-10.634, 0.123, -1.775], [-7.596, 0.123, -1.775], [-4.557, 0.123, -1.775], [-1.519, 0.123, -1.775], [-12.153, 4.341, -1.445], [-9.115, 4.341, -1.445], [-6.076, 4.341, -1.445], [-3.038, 4.341, -1.445], [-10.634, 3.348, -1.156], [-7.596, 3.348, -1.156], [-4.557, 3.348, -1.156], [-1.519, 3.348, -1.156], [-12.153, 0.476, -0.616], [-9.115, 0.476, -0.616], [-6.076, 0.476, -0.616], [-3.038, 0.476, -0.616], [-10.634, 2.88, 0.616], [-7.596, 2.88, 0.616], [-4.557, 2.88, 0.616], [-1.519, 2.88, 0.616], [-12.153, 0.008, 1.156], [-9.115, 0.008, 1.156], [-6.076, 0.008, 1.156], [-3.038, 0.008, 1.156], [-12.153, 5.143, 1.445], [-9.115, 5.143, 1.445], [-6.076, 5.143, 1.445], [-3.038, 5.143, 1.445], [-12.153, 3.233, 1.775], [-9.115, 3.233, 1.775], [-6.076, 3.233, 1.775], [-3.038, 3.233, 1.775], [-12.153, 1.343, 2.462], [-9.115, 1.343, 2.462], [-6.076, 1.343, 2.462], [-3.038, 1.343, 2.462], [-10.634, 3.399, 3.178], [-7.596, 3.399, 3.178], [-4.557, 3.399, 3.178], [-1.519, 3.399, 3.178], [-10.634, 1.509, 3.866], [-7.596, 1.509, 3.866], [-4.557, 1.509, 3.866], [-1.519, 1.509, 3.866], [-12.153, 5.727, 4.196], [-9.115, 5.727, 4.196], [-6.076, 5.727, 4.196], [-3.038, 5.727, 4.196], [-10.634, 4.734, 4.484], [-7.596, 4.734, 4.484], [-4.557, 4.734, 4.484], [-1.519, 4.734, 4.484], [-12.145, 1.85, 5.082], [-9.12, 1.883, 5.062], [-6.082, 1.881, 5.045], [-3.034, 1.876, 5.06], [-10.643, 4.262, 6.276], [-7.594, 4.255, 6.273], [-4.541, 4.274, 6.272], [-1.527, 4.311, 6.301], [-9.118, 1.428, 6.806], [-6.077, 1.427, 6.792], [-12.151, 1.376, 6.837], [-3.035, 1.432, 6.817], [-4.565, 0.438, 7.174], [-7.603, 0.433, 7.174], [-1.53, 0.429, 7.22], [-10.606, 0.428, 7.279], [-9.11, 4.626, 7.362], [-6.054, 4.649, 7.372], [-12.174, 4.605, 7.41], [-3.046, 4.64, 7.443], [-6.069, 2.771, 8.115], [-12.16, 2.722, 8.176], [-3.017, 2.752, 8.168], [-9.137, 2.721, 8.225], [-10.607, 4.727, 8.798], [-4.565, 4.83, 8.822], [-7.664, 4.834, 8.818], [-1.472, 4.821, 8.95], [-7.549, 2.997, 9.465], [-10.701, 2.903, 9.534], [-4.563, 2.967, 9.555], [-1.528, 2.926, 9.6], [-9.102, 0.062, 9.797], [-7.608, 1.135, 9.85], [-4.54, 1.069, 9.929], [-6.08, 0.132, 10.011], [-1.462, 1.017, 10.069], [-3.019, 0.073, 10.081], [-10.623, 1.038, 10.148], [-1.507, 6.057, 10.357], [-6.125, 3.262, 10.704], [-3.064, 3.24, 10.734], [-12.138, 3.264, 10.779], [-9.234, 3.152, 11.026], [-7.641, 5.376, 11.634], [-10.432, 5.92, 11.648], [-4.659, 5.287, 11.703], [-9.308, 1.558, 12.025], [-1.759, 5.302, 12.052], [-6.176, 4.38, 12.097], [-9.221, 4.684, 12.163], [-3.231, 4.244, 12.168], [-12.07, 3.056, 12.539], [-10.879, 1.709, 12.846], [-8.093, 1.82, 13.282], [-13.389, 5.04, 13.916], [-7.51, 3.35, 14.246], [-4.637, 2.892, 14.276], [-1.848, 2.286, 14.321], [-10.374, 4.25, 14.512], [-5.201, 0.113, 14.555], [-4.019, 5.662, 14.553], [-7.984, 0.661, 14.674], [-11.104, 1.419, 14.648], [-9.236, 2.473, 16.403], [-12.205, 3.208, 16.371], [-2.817, 3.895, 16.351], [-5.644, 4.509, 16.419], [-8.396, 5.077, 16.433], [-11.479, 5.858, 16.403], [-0.736, 0.462, 16.427], [-3.53, 1.232, 16.453], [-6.331, 1.87, 16.412], [-10.322, 4.168, 18.36], [-13.275, 4.9, 18.385], [-3.978, 5.575, 18.431], [-5.229, 0.114, 18.405], [-8.082, 0.714, 18.281], [-11.043, 1.466, 18.321], [-1.793, 2.195, 18.421], [-4.595, 2.859, 18.424], [-7.414, 3.484, 18.419], [-11.368, 5.89, 20.331], [-0.649, 0.507, 20.351], [-3.417, 1.137, 20.545], [-6.302, 1.778, 20.361], [-9.188, 2.398, 20.225], [-12.118, 3.135, 20.283], [-2.95, 3.858, 20.436], [-5.741, 4.615, 20.472], [-8.529, 5.23, 20.364]]}, "structure_relaxed_in_r2scan": {"lattice_angstrom": [[-1.519, 6.128, 0.0], [-12.153, 0.0, 0.0], [-5.156, -2.333, 38.079]], "species": ["Al", "Al", "Al", "Al", "Al", "Al", "Al", "Al", "Al", "Al", "Al", "Al", "O", "Al", "Al", "O", "Al", "Al", "Al", "Al", "O", "O", "O", "O", "O", "O", "O", "O", "Ga", "Ga", "O", "Ga", "Ga", "O", "O", "O", "Ga", "Ga", "Ga", "Ga", "O", "O", "O", "O", "O", "O", "O", "O", "Ga", "Ga", "Ga", "Ga", "O", "O", "O", "O", "Ga", "Ga", "Ga", "Ga", "O", "O", "O", "O", "O", "O", "O", "O", "Ga", "Ga", "Ga", "Ga", "O", "O", "O", "O", "Ga", "Ga", "Ga", "Ga", "O", "O", "O", "O", "O", "O", "O", "O", "Ga", "Ga", "Ga", "Ga", "O", "O", "O", "O", "Ga", "Ga", "Ga", "Ga", "O", "O", "O", "O", "O", "O", "O", "O", "Ga", "Ga", "Ga", "Ga", "O", "O", "O", "O", "Ga", "Ga", "Ga", "Ga", "O", "O", "O", "O", "O", "O", "O", "O", "Ga", "Ga", "Ga", "Ga", "O", "O", "O", "O", "Ga", "Ga", "Ga", "Ga", "O", "O", "O", "O", "O", "O", "O", "O", "Ga", "Ga", "Ga", "Ga", "O", "O", "O", "O", "Ga", "Ga", "Ga", "Ga", "O", "O", "O", "O", "O", "O", "O", "O", "Ga", "Ga", "Ga", "Ga", "Ga", "O", "O", "Ga", "O", "Ga", "O", "Ga", "O", "O", "O", "O", "O", "O", "O", "Al", "O", "Al", "Al", "Al", "Al", "O", "O", "Al", "Al", "Al", "Al", "Al", "Al", "Al", "Al", "Al", "Al", "Al", "Al", "Al", "Al", "Al", "Al", "Al", "Al", "Al", "Al", "Al", "Al", "Al", "Al", "Al", "Al", "Al", "Al", "Al", "Al", "Al", "Al", "Al", "Al", "Al", "Al"], "cartesian_positions_angstrom": [[-6.62, 1.136, -15.92], [-3.662, 0.231, -15.886], [-2.42, 5.736, -15.748], [-11.718, 5.22, -15.647], [-3.12, 3.1, -15.553], [-12.513, 2.609, -15.488], [-9.314, 1.875, -15.46], [-5.935, 3.757, -15.499], [-8.602, 4.632, -15.383], [-4.905, 1.635, -13.974], [-11.363, 0.812, -13.954], [-2.099, 1.131, -13.885], [-9.286, 5.046, -13.673], [-10.502, 3.665, -13.656], [-7.5, 2.796, -13.442], [-5.47, 0.284, -12.922], [-7.273, 0.295, -12.61], [-3.099, 5.392, -12.084], [-12.356, 5.259, -12.099], [-6.083, 5.212, -12.019], [-11.044, 4.013, -11.949], [-7.306, 3.905, -11.918], [-4.537, 4.316, -11.781], [-1.684, 4.29, -11.752], [-7.538, 0.087, -10.824], [-10.641, 0.058, -10.616], [-1.525, 0.135, -10.552], [-4.528, -0.011, -10.522], [-10.667, 3.345, -10.235], [-7.594, 3.315, -10.171], [-9.138, 2.342, -10.088], [-4.565, 3.379, -10.128], [-1.554, 3.349, -10.135], [-3.071, 2.352, -9.957], [-6.054, 2.333, -9.934], [-12.182, 2.36, -9.932], [-9.069, 0.417, -9.63], [-6.08, 0.428, -9.535], [-12.147, 0.464, -9.47], [-3.035, 0.462, -9.44], [-10.602, 4.66, -8.889], [-7.621, 4.636, -8.839], [-1.524, 4.657, -8.782], [-4.549, 4.651, -8.756], [-7.602, 0.617, -8.191], [-10.631, 0.615, -8.115], [-4.565, 0.613, -8.072], [-1.523, 0.632, -8.06], [-9.118, 4.815, -7.463], [-12.152, 4.854, -7.44], [-6.079, 4.842, -7.41], [-3.036, 4.849, -7.4], [-9.113, 2.903, -7.155], [-6.088, 2.923, -7.108], [-3.041, 2.934, -7.092], [-12.143, 2.942, -7.108], [-7.598, 1.917, -6.825], [-10.635, 1.936, -6.806], [-4.561, 1.951, -6.786], [-1.513, 1.97, -6.777], [-1.51, 5.21, -6.252], [-10.621, 5.188, -6.284], [-7.616, 5.193, -6.274], [-4.564, 5.207, -6.246], [-10.631, 1.493, -5.026], [-7.598, 1.488, -5.037], [-4.56, 1.49, -5.015], [-1.517, 1.494, -5.013], [-1.519, 4.751, -4.484], [-10.634, 4.751, -4.484], [-7.596, 4.751, -4.484], [-4.557, 4.751, -4.484], [-12.153, 3.757, -4.196], [-9.115, 3.757, -4.196], [-6.076, 3.757, -4.196], [-3.038, 3.757, -4.196], [-12.153, 1.848, -3.866], [-9.115, 1.848, -3.866], [-6.076, 1.848, -3.866], [-3.038, 1.848, -3.866], [-1.519, 6.085, -3.178], [-10.634, 6.085, -3.178], [-7.596, 6.085, -3.178], [-4.557, 6.085, -3.178], [-10.634, 2.013, -2.462], [-7.596, 2.013, -2.462], [-4.557, 2.013, -2.462], [-1.519, 2.013, -2.462], [-10.634, 0.123, -1.775], [-7.596, 0.123, -1.775], [-4.557, 0.123, -1.775], [-1.519, 0.123, -1.775], [-12.153, 4.341, -1.445], [-9.115, 4.341, -1.445], [-6.076, 4.341, -1.445], [-3.038, 4.341, -1.445], [-10.634, 3.348, -1.156], [-7.596, 3.348, -1.156], [-4.557, 3.348, -1.156], [-1.519, 3.348, -1.156], [-12.153, 0.476, -0.616], [-9.115, 0.476, -0.616], [-6.076, 0.476, -0.616], [-3.038, 0.476, -0.616], [-10.634, 2.88, 0.616], [-7.596, 2.88, 0.616], [-4.557, 2.88, 0.616], [-1.519, 2.88, 0.616], [-12.153, 0.008, 1.156], [-9.115, 0.008, 1.156], [-6.076, 0.008, 1.156], [-3.038, 0.008, 1.156], [-12.153, 5.143, 1.445], [-9.115, 5.143, 1.445], [-6.076, 5.143, 1.445], [-3.038, 5.143, 1.445], [-12.153, 3.233, 1.775], [-9.115, 3.233, 1.775], [-6.076, 3.233, 1.775], [-3.038, 3.233, 1.775], [-12.153, 1.343, 2.462], [-9.115, 1.343, 2.462], [-6.076, 1.343, 2.462], [-3.038, 1.343, 2.462], [-10.634, 3.399, 3.178], [-7.596, 3.399, 3.178], [-4.557, 3.399, 3.178], [-1.519, 3.399, 3.178], [-10.634, 1.509, 3.866], [-7.596, 1.509, 3.866], [-4.557, 1.509, 3.866], [-1.519, 1.509, 3.866], [-12.153, 5.727, 4.196], [-9.115, 5.727, 4.196], [-6.076, 5.727, 4.196], [-3.038, 5.727, 4.196], [-10.634, 4.734, 4.484], [-7.596, 4.734, 4.484], [-4.557, 4.734, 4.484], [-1.519, 4.734, 4.484], [-12.148, 1.841, 5.052], [-9.119, 1.871, 5.033], [-6.078, 1.867, 5.024], [-3.036, 1.858, 5.037], [-10.645, 4.254, 6.258], [-7.59, 4.242, 6.25], [-4.54, 4.272, 6.256], [-1.527, 4.295, 6.278], [-9.114, 1.419, 6.8], [-6.08, 1.425, 6.797], [-12.15, 1.378, 6.833], [-3.038, 1.424, 6.82], [-4.567, 0.422, 7.114], [-7.601, 0.406, 7.082], [-1.527, 0.416, 7.153], [-10.61, 0.41, 7.193], [-9.108, 4.606, 7.365], [-6.052, 4.633, 7.385], [-12.179, 4.594, 7.419], [-3.039, 4.63, 7.455], [-6.066, 2.769, 8.097], [-12.156, 2.72, 8.151], [-3.018, 2.748, 8.143], [-9.134, 2.72, 8.184], [-10.605, 4.726, 8.786], [-4.563, 4.831, 8.802], [-7.648, 4.819, 8.787], [-1.48, 4.808, 8.905], [-7.563, 2.991, 9.503], [-10.689, 2.882, 9.534], [-4.562, 2.962, 9.568], [-1.524, 2.916, 9.611], [-9.086, 0.056, 9.819], [-7.577, 1.104, 9.723], [-4.525, 1.058, 9.889], [-6.063, 0.119, 10.006], [-1.466, 1.006, 10.014], [-3.016, 0.053, 10.115], [-10.634, 1.004, 10.028], [-1.506, 6.058, 10.342], [-6.119, 3.253, 10.692], [-3.058, 3.25, 10.709], [-12.122, 3.242, 10.759], [-9.172, 3.12, 10.978], [-7.606, 5.351, 11.596], [-10.342, 5.981, 11.637], [-4.645, 5.233, 11.689], [-9.222, 1.595, 12.088], [-1.753, 5.284, 12.003], [-6.16, 4.34, 12.146], [-9.169, 4.706, 12.234], [-3.208, 4.192, 12.219], [-12.032, 3.062, 12.537], [-10.834, 1.697, 12.784], [-8.032, 1.847, 13.346], [-13.375, 5.046, 13.892], [-7.514, 3.404, 14.295], [-4.618, 2.873, 14.305], [-1.837, 2.265, 14.264], [-10.406, 4.285, 14.489], [-5.194, 0.119, 14.58], [-3.974, 5.663, 14.561], [-7.981, 0.657, 14.705], [-11.136, 1.422, 14.575], [-9.288, 2.469, 16.401], [-12.228, 3.211, 16.343], [-2.788, 3.893, 16.342], [-5.644, 4.519, 16.454], [-8.431, 5.085, 16.462], [-11.526, 5.872, 16.364], [-0.727, 0.478, 16.424], [-3.519, 1.197, 16.488], [-6.321, 1.858, 16.461], [-10.385, 4.172, 18.375], [-13.283, 4.906, 18.391], [-3.968, 5.595, 18.491], [-5.242, 0.111, 18.468], [-8.152, 0.726, 18.302], [-11.08, 1.481, 18.366], [-1.782, 2.204, 18.453], [-4.59, 2.861, 18.468], [-7.467, 3.494, 18.461], [-11.445, 5.913, 20.385], [-0.668, 0.544, 20.422], [-3.44, 1.154, 20.633], [-6.356, 1.822, 20.423], [-9.25, 2.449, 20.321], [-12.184, 3.169, 20.368], [-2.938, 3.854, 20.514], [-5.771, 4.629, 20.511], [-8.592, 5.241, 20.399]]}}, {"contact_face": "(111)", "contact_strains_percent": [2.3, -4.2], "area_angstrom2": 74.5, "formula": "Al64Ga64O108", "electron_barrier_eV": 0.02, "hole_barrier_eV": 4.17, "interface_energy_J_per_m2": -2.89, "rough_electron_barriers_at_the_semiconductors_upper_and_lower_faces_from_the_field_in_its_middle_eV": [-0.04, 0.08], "k_mesh": [4, 4, 1], "largest_force_eV_per_angstrom": 0.07, "relaxation_settled": true, "thickest_mixed_layer_angstrom": 1.4, "contact_atoms": 64, "contact_atoms_over_3.6_angstrom_from_the_semiconductors": 36, "structure_from_the_learned_potential": {"lattice_angstrom": [[4.557, 6.128, 0.0], [-7.596, 6.128, 0.0], [2.888, 2.488, 38.942]], "species": ["Al", "Al", "Al", "Al", "Al", "Al", "Al", "Al", "Al", "Al", "Al", "Al", "Al", "Al", "Al", "Al", "Al", "Al", "O", "O", "Al", "Al", "Al", "Al", "O", "O", "O", "O", "O", "O", "O", "O", "Ga", "Ga", "Ga", "Ga", "O", "O", "O", "O", "Ga", "Ga", "Ga", "Ga", "O", "O", "O", "O", "O", "O", "O", "O", "Ga", "Ga", "Ga", "Ga", "O", "O", "O", "O", "Ga", "Ga", "Ga", "Ga", "O", "O", "O", "O", "O", "O", "O", "O", "Ga", "Ga", "Ga", "Ga", "O", "O", "O", "O", "Ga", "Ga", "Ga", "Ga", "O", "O", "O", "O", "O", "O", "O", "O", "Ga", "Ga", "Ga", "Ga", "O", "O", "O", "O", "Ga", "Ga", "Ga", "Ga", "O", "O", "O", "O", "O", "O", "O", "O", "Ga", "Ga", "Ga", "Ga", "O", "O", "O", "O", "Ga", "Ga", "Ga", "Ga", "O", "O", "O", "O", "O", "O", "O", "O", "Ga", "Ga", "Ga", "Ga", "O", "O", "O", "O", "Ga", "Ga", "Ga", "Ga", "O", "O", "O", "O", "O", "O", "O", "O", "Ga", "Ga", "Ga", "Ga", "O", "O", "O", "O", "Ga", "Ga", "Ga", "Ga", "O", "O", "O", "O", "O", "O", "O", "O", "Ga", "Ga", "Ga", "Ga", "Ga", "O", "O", "Ga", "O", "O", "Ga", "Ga", "O", "O", "O", "O", "O", "O", "O", "O", "Al", "Al", "Al", "Al", "Al", "O", "Al", "O", "Al", "Al", "Al", "Al", "Al", "Al", "Al", "Al", "Al", "Al", "Al", "Al", "Al", "Al", "Al", "Al", "Al", "Al", "Al", "Al", "Al", "Al", "Al", "Al", "Al", "Al", "Al", "Al", "Al", "Al", "Al", "Al", "Al", "Al", "Al", "Al"], "cartesian_positions_angstrom": [[-0.116, 0.861, -16.396], [-5.311, 8.692, -16.244], [-5.199, 5.812, -16.215], [-2.473, 2.088, -16.174], [-2.802, 7.523, -16.148], [-0.178, 6.424, -16.1], [-0.197, 3.732, -16.075], [-2.942, 10.328, -16.022], [-0.419, 9.225, -15.96], [-2.656, 4.845, -15.345], [2.297, 5.25, -15.279], [-4.408, 6.726, -13.905], [0.221, 0.462, -13.919], [-1.438, 7.174, -13.847], [1.246, 7.263, -13.805], [-1.488, 3.029, -13.563], [-3.038, 9.233, -13.524], [1.52, 3.209, -13.538], [0.095, 2.187, -13.213], [-4.614, 8.384, -13.156], [3.027, 5.423, -12.266], [-0.05, 5.437, -12.195], [-3.102, 5.219, -12.158], [-6.009, 5.218, -12.107], [-1.525, 4.154, -11.941], [1.49, 4.252, -11.945], [-3.007, 10.246, -11.885], [-4.558, 4.179, -11.766], [3.039, 6.165, -10.68], [-3.022, 6.17, -10.675], [-6.087, 6.199, -10.664], [-0.011, 6.163, -10.621], [1.52, 3.361, -10.148], [-1.517, 3.337, -10.114], [-3.044, 9.446, -10.103], [0.002, 9.448, -10.092], [0.006, 2.348, -10.077], [1.53, 8.447, -10.063], [-4.573, 8.463, -10.062], [-1.521, 8.446, -10.032], [-4.558, 6.555, -9.522], [0.0, 0.438, -9.522], [1.527, 6.559, -9.501], [-1.534, 6.562, -9.492], [-3.04, 10.789, -8.843], [1.525, 4.663, -8.846], [-1.527, 4.656, -8.834], [-4.557, 4.659, -8.816], [3.044, 6.757, -8.157], [-3.044, 6.755, -8.148], [-6.08, 6.755, -8.151], [0.002, 6.749, -8.135], [-1.517, 10.972, -7.407], [3.043, 4.836, -7.41], [-3.047, 4.837, -7.402], [0.0, 4.84, -7.404], [-0.001, 2.917, -7.201], [-4.556, 9.043, -7.198], [-3.041, 2.912, -7.196], [-1.52, 9.046, -7.189], [-6.077, 8.072, -6.804], [-1.518, 1.945, -6.8], [-3.039, 8.073, -6.797], [-0.002, 8.071, -6.794], [-3.038, 11.33, -6.283], [-4.559, 5.209, -6.275], [1.523, 5.198, -6.284], [-1.523, 5.198, -6.282], [-0.0, 7.604, -5.045], [-1.52, 1.48, -5.05], [-3.038, 7.607, -5.047], [-6.078, 7.612, -5.05], [-3.038, 10.878, -4.484], [-4.557, 4.751, -4.484], [1.519, 4.751, -4.484], [-1.519, 4.751, -4.484], [0.0, 3.757, -4.196], [-4.557, 9.885, -4.196], [-3.038, 3.757, -4.196], [-1.519, 9.885, -4.196], [0.0, 1.848, -3.866], [-4.557, 7.976, -3.866], [1.519, 7.976, -3.866], [-1.519, 7.976, -3.866], [-3.038, 12.213, -3.178], [-4.557, 6.085, -3.178], [1.519, 6.085, -3.178], [-1.519, 6.085, -3.178], [0.0, 8.141, -2.462], [-1.519, 2.013, -2.462], [-3.038, 8.141, -2.462], [-6.076, 8.141, -2.462], [0.0, 6.251, -1.775], [3.038, 6.251, -1.775], [-3.038, 6.251, -1.775], [-6.076, 6.251, -1.775], [0.0, 4.341, -1.445], [3.038, 4.341, -1.445], [-3.038, 4.341, -1.445], [-1.519, 10.469, -1.445], [0.0, 9.476, -1.156], [-1.519, 3.348, -1.156], [-3.038, 9.476, -1.156], [1.519, 3.348, -1.156], [0.0, 0.476, -0.616], [-4.557, 6.604, -0.616], [1.519, 6.604, -0.616], [-1.519, 6.604, -0.616], [0.0, 9.008, 0.616], [-1.519, 2.88, 0.616], [-3.038, 9.008, 0.616], [1.519, 2.88, 0.616], [0.0, 0.008, 1.156], [-4.557, 6.136, 1.156], [1.519, 6.136, 1.156], [-1.519, 6.136, 1.156], [0.0, 5.143, 1.445], [3.038, 5.143, 1.445], [-3.038, 5.143, 1.445], [-6.076, 5.143, 1.445], [0.0, 3.233, 1.775], [-4.557, 9.361, 1.775], [-3.038, 3.233, 1.775], [-1.519, 9.361, 1.775], [0.0, 1.343, 2.462], [-4.557, 7.471, 2.462], [1.519, 7.471, 2.462], [-1.519, 7.471, 2.462], [0.0, 9.527, 3.178], [-1.519, 3.399, 3.178], [-3.038, 9.527, 3.178], [1.519, 3.399, 3.178], [0.0, 7.636, 3.866], [-1.519, 1.509, 3.866], [-3.038, 7.636, 3.866], [-6.076, 7.636, 3.866], [0.0, 5.727, 4.196], [3.038, 5.727, 4.196], [-3.038, 5.727, 4.196], [-6.076, 5.727, 4.196], [-4.557, 4.734, 4.484], [-1.519, 4.734, 4.484], [-3.038, 10.861, 4.484], [1.519, 4.734, 4.484], [-0.001, 1.873, 5.051], [-4.556, 7.996, 5.067], [1.52, 8.015, 5.032], [-1.518, 8.004, 5.05], [-4.557, 4.302, 6.288], [-1.52, 4.286, 6.283], [-3.042, 10.414, 6.283], [1.525, 4.26, 6.272], [1.519, 7.542, 6.771], [0.002, 1.415, 6.802], [-1.517, 7.542, 6.802], [-4.554, 7.544, 6.828], [0.006, 6.561, 7.171], [3.034, 6.57, 7.199], [-6.077, 6.58, 7.223], [-3.034, 6.579, 7.222], [3.038, 4.646, 7.395], [-0.0, 4.639, 7.394], [-1.519, 10.778, 7.411], [-3.038, 4.652, 7.42], [-3.036, 2.719, 8.113], [-1.533, 8.872, 8.133], [0.011, 2.726, 8.158], [-4.551, 8.864, 8.208], [1.509, 4.832, 8.783], [-3.018, 10.971, 8.826], [-1.541, 4.822, 8.848], [-4.542, 4.827, 8.858], [-0.029, 9.042, 9.462], [-1.494, 2.918, 9.48], [1.552, 2.951, 9.57], [-3.07, 9.08, 9.566], [1.509, 6.227, 9.95], [-0.06, 7.149, 9.986], [3.086, 7.142, 10.085], [-7.529, 6.157, 10.104], [-6.006, 7.166, 10.15], [-3.061, 7.171, 10.167], [-1.558, 6.124, 10.176], [-4.526, 6.078, 10.229], [-3.046, 3.14, 10.602], [-1.54, 9.434, 10.639], [0.023, 3.322, 10.667], [-4.575, 9.686, 10.725], [1.391, 5.605, 11.793], [-1.549, 5.151, 11.857], [-4.444, 5.081, 11.885], [-2.873, 11.493, 11.928], [-2.958, 4.038, 12.083], [0.049, 4.33, 12.104], [-1.435, 10.27, 12.173], [2.979, 4.484, 12.278], [1.47, 7.073, 13.125], [-2.425, 2.709, 13.206], [-7.355, 6.415, 13.561], [2.956, 6.092, 13.603], [-0.944, 8.198, 13.722], [1.331, 2.69, 13.72], [-3.612, 8.477, 13.741], [-2.018, 2.891, 15.044], [2.735, 6.094, 15.604], [-4.68, 6.662, 15.602], [0.298, 4.429, 15.674], [-2.374, 11.001, 15.719], [0.3, 7.161, 15.838], [-4.477, 3.816, 15.836], [-2.196, 5.459, 15.887], [-4.783, 9.48, 15.953], [0.335, 1.679, 15.961], [-2.284, 8.215, 16.019], [-0.607, 8.519, 18.188], [1.877, 7.408, 18.134], [4.305, 6.261, 18.124], [-3.037, 6.784, 18.181], [-0.529, 5.732, 18.143], [1.936, 4.648, 18.174], [-3.133, 9.637, 18.203], [-2.879, 4.023, 18.21], [-0.418, 2.99, 18.142], [-5.492, 7.952, 18.094], [-5.357, 5.2, 18.129], [-1.403, 7.034, 20.486], [1.088, 5.998, 20.51], [-4.018, 11.013, 20.445], [-3.764, 5.38, 20.533], [-1.284, 4.289, 20.577], [1.168, 3.169, 20.405], [-3.92, 8.148, 20.414], [0.939, 8.691, 20.571], [-1.095, 1.504, 20.524], [-6.229, 6.544, 20.511], [-1.535, 9.83, 20.464]]}, "structure_relaxed_in_r2scan": {"lattice_angstrom": [[4.557, 6.128, 0.0], [-7.596, 6.128, 0.0], [2.954, 2.521, 38.98]], "species": ["Al", "Al", "Al", "Al", "Al", "Al", "Al", "Al", "Al", "Al", "Al", "Al", "Al", "Al", "Al", "Al", "Al", "Al", "O", "O", "Al", "Al", "Al", "Al", "O", "O", "O", "O", "O", "O", "O", "O", "Ga", "Ga", "Ga", "Ga", "O", "O", "O", "O", "Ga", "Ga", "Ga", "Ga", "O", "O", "O", "O", "O", "O", "O", "O", "Ga", "Ga", "Ga", "Ga", "O", "O", "O", "O", "Ga", "Ga", "Ga", "Ga", "O", "O", "O", "O", "O", "O", "O", "O", "Ga", "Ga", "Ga", "Ga", "O", "O", "O", "O", "Ga", "Ga", "Ga", "Ga", "O", "O", "O", "O", "O", "O", "O", "O", "Ga", "Ga", "Ga", "Ga", "O", "O", "O", "O", "Ga", "Ga", "Ga", "Ga", "O", "O", "O", "O", "O", "O", "O", "O", "Ga", "Ga", "Ga", "Ga", "O", "O", "O", "O", "Ga", "Ga", "Ga", "Ga", "O", "O", "O", "O", "O", "O", "O", "O", "Ga", "Ga", "Ga", "Ga", "O", "O", "O", "O", "Ga", "Ga", "Ga", "Ga", "O", "O", "O", "O", "O", "O", "O", "O", "Ga", "Ga", "Ga", "Ga", "O", "O", "O", "O", "Ga", "Ga", "Ga", "Ga", "O", "O", "O", "O", "O", "O", "O", "O", "Ga", "Ga", "Ga", "Ga", "Ga", "O", "O", "Ga", "O", "O", "Ga", "Ga", "O", "O", "O", "O", "O", "O", "O", "O", "Al", "Al", "Al", "Al", "Al", "O", "Al", "O", "Al", "Al", "Al", "Al", "Al", "Al", "Al", "Al", "Al", "Al", "Al", "Al", "Al", "Al", "Al", "Al", "Al", "Al", "Al", "Al", "Al", "Al", "Al", "Al", "Al", "Al", "Al", "Al", "Al", "Al", "Al", "Al", "Al", "Al", "Al", "Al"], "cartesian_positions_angstrom": [[-0.175, 0.834, -16.352], [-5.362, 8.634, -16.201], [-5.249, 5.814, -16.152], [-2.539, 2.079, -16.167], [-2.868, 7.552, -16.111], [-0.312, 6.427, -16.088], [-0.252, 3.716, -16.115], [-2.99, 10.344, -15.985], [-0.502, 9.163, -15.623], [-2.716, 4.841, -15.389], [2.149, 5.279, -15.432], [-4.402, 6.849, -13.854], [0.221, 0.498, -13.864], [-1.556, 7.102, -13.807], [1.106, 7.38, -13.842], [-1.481, 3.063, -13.587], [-3.043, 9.308, -13.498], [1.51, 3.326, -13.559], [0.108, 2.248, -13.222], [-4.633, 8.508, -13.112], [2.732, 5.791, -12.39], [-0.106, 5.515, -12.209], [-3.056, 5.305, -12.177], [-5.939, 5.222, -12.123], [-1.519, 4.156, -11.888], [1.43, 4.328, -11.923], [-2.696, 10.088, -11.869], [-4.464, 4.212, -11.729], [3.026, 6.175, -10.676], [-3.002, 6.188, -10.619], [-6.055, 6.184, -10.639], [-0.01, 6.169, -10.582], [1.545, 3.392, -10.214], [-1.491, 3.343, -10.133], [-2.992, 9.441, -10.15], [0.032, 9.455, -10.107], [0.038, 2.357, -10.018], [1.557, 8.455, -9.959], [-4.549, 8.495, -10.008], [-1.474, 8.454, -9.87], [-4.542, 6.572, -9.53], [0.01, 0.433, -9.571], [1.531, 6.559, -9.498], [-1.516, 6.566, -9.478], [-3.029, 10.781, -8.834], [1.535, 4.65, -8.823], [-1.512, 4.642, -8.794], [-4.541, 4.655, -8.779], [3.059, 6.745, -8.136], [-3.034, 6.75, -8.103], [-6.067, 6.749, -8.128], [0.019, 6.734, -8.085], [-1.51, 10.979, -7.43], [3.053, 4.834, -7.44], [-3.041, 4.84, -7.412], [0.009, 4.834, -7.416], [0.004, 2.92, -7.124], [-4.549, 9.051, -7.124], [-3.033, 2.92, -7.109], [-1.513, 9.064, -7.088], [-6.069, 8.066, -6.81], [-1.512, 1.933, -6.805], [-3.031, 8.074, -6.792], [0.003, 8.07, -6.789], [-3.034, 11.33, -6.268], [-4.555, 5.215, -6.252], [1.533, 5.191, -6.267], [-1.516, 5.201, -6.259], [0.001, 7.614, -5.016], [-1.518, 1.49, -5.026], [-3.037, 7.618, -5.019], [-6.076, 7.626, -5.027], [-3.038, 10.878, -4.484], [-4.557, 4.751, -4.484], [1.519, 4.751, -4.484], [-1.519, 4.751, -4.484], [0.0, 3.757, -4.196], [-4.557, 9.885, -4.196], [-3.038, 3.757, -4.196], [-1.519, 9.885, -4.196], [0.0, 1.848, -3.866], [-4.557, 7.976, -3.866], [1.519, 7.976, -3.866], [-1.519, 7.976, -3.866], [-3.038, 12.213, -3.178], [-4.557, 6.085, -3.178], [1.519, 6.085, -3.178], [-1.519, 6.085, -3.178], [0.0, 8.141, -2.462], [-1.519, 2.013, -2.462], [-3.038, 8.141, -2.462], [-6.076, 8.141, -2.462], [0.0, 6.251, -1.775], [3.038, 6.251, -1.775], [-3.038, 6.251, -1.775], [-6.076, 6.251, -1.775], [0.0, 4.341, -1.445], [3.038, 4.341, -1.445], [-3.038, 4.341, -1.445], [-1.519, 10.469, -1.445], [0.0, 9.476, -1.156], [-1.519, 3.348, -1.156], [-3.038, 9.476, -1.156], [1.519, 3.348, -1.156], [0.0, 0.476, -0.616], [-4.557, 6.604, -0.616], [1.519, 6.604, -0.616], [-1.519, 6.604, -0.616], [0.0, 9.008, 0.616], [-1.519, 2.88, 0.616], [-3.038, 9.008, 0.616], [1.519, 2.88, 0.616], [0.0, 0.008, 1.156], [-4.557, 6.136, 1.156], [1.519, 6.136, 1.156], [-1.519, 6.136, 1.156], [0.0, 5.143, 1.445], [3.038, 5.143, 1.445], [-3.038, 5.143, 1.445], [-6.076, 5.143, 1.445], [0.0, 3.233, 1.775], [-4.557, 9.361, 1.775], [-3.038, 3.233, 1.775], [-1.519, 9.361, 1.775], [0.0, 1.343, 2.462], [-4.557, 7.471, 2.462], [1.519, 7.471, 2.462], [-1.519, 7.471, 2.462], [0.0, 9.527, 3.178], [-1.519, 3.399, 3.178], [-3.038, 9.527, 3.178], [1.519, 3.399, 3.178], [0.0, 7.636, 3.866], [-1.519, 1.509, 3.866], [-3.038, 7.636, 3.866], [-6.076, 7.636, 3.866], [0.0, 5.727, 4.196], [3.038, 5.727, 4.196], [-3.038, 5.727, 4.196], [-6.076, 5.727, 4.196], [-4.557, 4.734, 4.484], [-1.519, 4.734, 4.484], [-3.038, 10.861, 4.484], [1.519, 4.734, 4.484], [-0.002, 1.863, 5.024], [-4.557, 7.983, 5.04], [1.519, 8.002, 5.01], [-1.519, 7.989, 5.027], [-4.56, 4.297, 6.267], [-1.525, 4.285, 6.264], [-3.042, 10.404, 6.26], [1.524, 4.255, 6.252], [1.515, 7.546, 6.775], [-0.002, 1.417, 6.799], [-1.519, 7.544, 6.807], [-4.556, 7.547, 6.827], [0.002, 6.551, 7.095], [3.032, 6.56, 7.111], [-6.079, 6.567, 7.139], [-3.038, 6.568, 7.148], [3.04, 4.641, 7.409], [-0.004, 4.634, 7.408], [-1.521, 10.77, 7.428], [-3.044, 4.647, 7.439], [-3.042, 2.727, 8.088], [-1.531, 8.874, 8.111], [0.003, 2.733, 8.121], [-4.552, 8.867, 8.173], [1.505, 4.841, 8.752], [-3.029, 10.98, 8.787], [-1.541, 4.828, 8.825], [-4.55, 4.832, 8.827], [-0.046, 9.043, 9.493], [-1.505, 2.92, 9.493], [1.55, 2.942, 9.57], [-3.082, 9.073, 9.588], [1.496, 6.212, 9.978], [-0.076, 7.134, 9.918], [3.074, 7.137, 9.982], [-7.541, 6.154, 10.106], [-6.008, 7.153, 10.05], [-3.062, 7.149, 10.098], [-1.558, 6.103, 10.221], [-4.535, 6.066, 10.258], [-3.056, 3.151, 10.593], [-1.554, 9.467, 10.615], [0.017, 3.319, 10.626], [-4.584, 9.675, 10.68], [1.386, 5.562, 11.757], [-1.549, 5.09, 11.839], [-4.47, 5.06, 11.864], [-2.9, 11.501, 11.861], [-2.991, 3.998, 12.129], [0.054, 4.259, 12.133], [-1.468, 10.224, 12.23], [2.987, 4.438, 12.293], [1.452, 7.058, 13.17], [-2.373, 2.668, 13.2], [-7.381, 6.41, 13.528], [2.944, 6.037, 13.573], [-0.914, 8.144, 13.68], [1.34, 2.645, 13.742], [-3.552, 8.514, 13.708], [-2.015, 2.848, 15.063], [2.718, 6.053, 15.582], [-4.667, 6.682, 15.616], [0.291, 4.37, 15.708], [-2.344, 11.015, 15.694], [0.307, 7.153, 15.831], [-4.459, 3.81, 15.781], [-2.182, 5.495, 15.784], [-4.757, 9.459, 15.94], [0.305, 1.634, 15.962], [-2.215, 8.266, 15.993], [-0.608, 8.522, 18.206], [1.885, 7.425, 18.114], [4.311, 6.27, 18.169], [-3.054, 6.809, 18.146], [-0.553, 5.736, 18.145], [1.946, 4.656, 18.17], [-3.135, 9.639, 18.213], [-2.862, 4.05, 18.155], [-0.419, 2.989, 18.168], [-5.498, 7.944, 18.12], [-5.354, 5.194, 18.154], [-1.376, 7.037, 20.553], [1.11, 6.0, 20.484], [-4.001, 10.996, 20.487], [-3.725, 5.404, 20.56], [-1.298, 4.294, 20.61], [1.178, 3.151, 20.467], [-3.886, 8.14, 20.481], [0.944, 8.718, 20.623], [-1.077, 1.515, 20.54], [-6.225, 6.538, 20.567], [-1.525, 9.837, 20.494]]}}, {"contact_face": "(111)", "contact_strains_percent": [2.3, -4.2], "area_angstrom2": 74.5, "formula": "Al65Ga65O107", "electron_barrier_eV": -0.1, "hole_barrier_eV": 4.28, "interface_energy_J_per_m2": -2.29, "k_mesh": [4, 4, 1], "largest_force_eV_per_angstrom": 0.066, "relaxation_settled": true, "thickest_mixed_layer_angstrom": 1.6, "contact_atoms": 65, "contact_atoms_over_3.6_angstrom_from_the_semiconductors": 36, "structure_from_the_learned_potential": {"lattice_angstrom": [[4.557, 6.128, 0.0], [-7.596, 6.128, 0.0], [2.735, 1.575, 39.893]], "species": ["Al", "Al", "Al", "Al", "Al", "Al", "Al", "Al", "Al", "Al", "Al", "Al", "Ga", "Al", "Al", "Al", "Al", "Al", "O", "Al", "Al", "Al", "Al", "O", "O", "O", "O", "O", "O", "O", "O", "Ga", "Ga", "Ga", "O", "Ga", "O", "O", "O", "Ga", "Ga", "Ga", "Ga", "O", "O", "O", "O", "O", "O", "O", "O", "Ga", "Ga", "Ga", "Ga", "O", "O", "O", "O", "Ga", "Ga", "Ga", "Ga", "O", "O", "O", "O", "O", "O", "O", "O", "Ga", "Ga", "Ga", "Ga", "O", "O", "O", "O", "Ga", "Ga", "Ga", "Ga", "O", "O", "O", "O", "O", "O", "O", "O", "Ga", "Ga", "Ga", "Ga", "O", "O", "O", "O", "Ga", "Ga", "Ga", "Ga", "O", "O", "O", "O", "O", "O", "O", "O", "Ga", "Ga", "Ga", "Ga", "O", "O", "O", "O", "Ga", "Ga", "Ga", "Ga", "O", "O", "O", "O", "O", "O", "O", "O", "Ga", "Ga", "Ga", "Ga", "O", "O", "O", "O", "Ga", "Ga", "Ga", "Ga", "O", "O", "O", "O", "O", "O", "O", "O", "Ga", "Ga", "Ga", "Ga", "O", "O", "O", "O", "Ga", "Ga", "Ga", "Ga", "O", "O", "O", "O", "O", "O", "O", "O", "Ga", "Ga", "Ga", "Ga", "O", "O", "O", "Ga", "Ga", "O", "Ga", "Ga", "O", "O", "O", "O", "O", "O", "O", "O", "Al", "Al", "Al", "Al", "Al", "O", "O", "Al", "Al", "Al", "Al", "Al", "Al", "Al", "Al", "Al", "Al", "Al", "Al", "Al", "Al", "Al", "Al", "Al", "Al", "Al", "Al", "Al", "Al", "Al", "Al", "Al", "Al", "Al", "Al", "Al", "Al", "Al", "Al", "Al", "Al", "Al", "Al", "Al", "Al", "Al"], "cartesian_positions_angstrom": [[-0.973, 2.634, -16.159], [-0.472, 7.434, -16.108], [1.777, 3.426, -16.179], [-6.003, 6.741, -16.182], [2.225, 6.29, -16.127], [-0.562, 10.206, -16.174], [-3.286, 7.875, -16.082], [-3.253, 10.687, -15.823], [-2.68, 4.839, -15.255], [0.02, 4.984, -14.933], [-0.23, 0.725, -14.104], [-4.571, 6.73, -13.968], [-1.555, 7.049, -13.77], [1.454, 7.111, -13.759], [0.001, 9.346, -13.669], [-3.028, 9.222, -13.558], [-1.474, 3.112, -13.492], [1.354, 2.998, -13.468], [-4.616, 8.391, -13.147], [-6.072, 5.328, -12.231], [-3.039, 5.301, -12.216], [0.014, 5.34, -12.198], [3.022, 5.391, -12.197], [-3.047, 10.311, -11.918], [-4.543, 4.13, -11.88], [1.531, 4.173, -11.881], [-1.523, 4.171, -11.842], [-6.081, 6.164, -10.686], [-3.047, 6.153, -10.677], [-0.002, 6.146, -10.643], [3.04, 6.163, -10.637], [-3.039, 9.47, -10.131], [0.001, 9.45, -10.117], [1.531, 3.34, -10.103], [-1.525, 8.449, -10.099], [-1.518, 3.33, -10.081], [0.008, 2.332, -10.083], [1.524, 8.446, -10.074], [-4.552, 8.458, -10.046], [-4.56, 6.551, -9.531], [-1.529, 6.554, -9.52], [0.008, 0.43, -9.51], [1.515, 6.556, -9.497], [-3.034, 10.785, -8.842], [-4.56, 4.653, -8.844], [1.521, 4.658, -8.824], [-1.524, 4.66, -8.821], [-6.076, 6.753, -8.16], [-3.04, 6.75, -8.161], [-0.002, 6.756, -8.148], [3.042, 6.755, -8.144], [-1.519, 10.962, -7.412], [-3.041, 4.841, -7.404], [3.04, 4.838, -7.401], [-0.001, 4.843, -7.397], [-0.001, 2.915, -7.205], [-1.52, 9.038, -7.21], [-3.038, 2.915, -7.204], [-4.559, 9.042, -7.197], [-3.04, 8.068, -6.805], [-6.077, 8.069, -6.803], [-0.001, 8.073, -6.798], [-1.519, 1.944, -6.795], [-3.035, 11.327, -6.284], [-4.56, 5.198, -6.285], [1.52, 5.205, -6.28], [-1.521, 5.203, -6.28], [-0.0, 7.609, -5.05], [-1.52, 1.479, -5.048], [-3.038, 7.608, -5.053], [-6.078, 7.607, -5.052], [-3.038, 10.878, -4.484], [-4.557, 4.751, -4.484], [1.519, 4.751, -4.484], [-1.519, 4.751, -4.484], [0.0, 3.757, -4.196], [-4.557, 9.885, -4.196], [-3.038, 3.757, -4.196], [-1.519, 9.885, -4.196], [0.0, 1.848, -3.866], [-4.557, 7.976, -3.866], [1.519, 7.976, -3.866], [-1.519, 7.976, -3.866], [-3.038, 12.213, -3.178], [-4.557, 6.085, -3.178], [1.519, 6.085, -3.178], [-1.519, 6.085, -3.178], [0.0, 8.141, -2.462], [-1.519, 2.013, -2.462], [-3.038, 8.141, -2.462], [-6.076, 8.141, -2.462], [0.0, 6.251, -1.775], [3.038, 6.251, -1.775], [-3.038, 6.251, -1.775], [-6.076, 6.251, -1.775], [0.0, 4.341, -1.445], [3.038, 4.341, -1.445], [-3.038, 4.341, -1.445], [-1.519, 10.469, -1.445], [0.0, 9.476, -1.156], [-1.519, 3.348, -1.156], [-3.038, 9.476, -1.156], [1.519, 3.348, -1.156], [0.0, 0.476, -0.616], [-4.557, 6.604, -0.616], [1.519, 6.604, -0.616], [-1.519, 6.604, -0.616], [0.0, 9.008, 0.616], [-1.519, 2.88, 0.616], [-3.038, 9.008, 0.616], [1.519, 2.88, 0.616], [0.0, 0.008, 1.156], [-4.557, 6.136, 1.156], [1.519, 6.136, 1.156], [-1.519, 6.136, 1.156], [0.0, 5.143, 1.445], [3.038, 5.143, 1.445], [-3.038, 5.143, 1.445], [-6.076, 5.143, 1.445], [0.0, 3.233, 1.775], [-4.557, 9.361, 1.775], [-3.038, 3.233, 1.775], [-1.519, 9.361, 1.775], [0.0, 1.343, 2.462], [-4.557, 7.471, 2.462], [1.519, 7.471, 2.462], [-1.519, 7.471, 2.462], [0.0, 9.527, 3.178], [-1.519, 3.399, 3.178], [-3.038, 9.527, 3.178], [1.519, 3.399, 3.178], [0.0, 7.636, 3.866], [-1.519, 1.509, 3.866], [-3.038, 7.636, 3.866], [-6.076, 7.636, 3.866], [0.0, 5.727, 4.196], [3.038, 5.727, 4.196], [-3.038, 5.727, 4.196], [-6.076, 5.727, 4.196], [-4.557, 4.734, 4.484], [-1.519, 4.734, 4.484], [-3.038, 10.861, 4.484], [1.519, 4.734, 4.484], [-0.001, 1.87, 5.056], [-4.556, 8.006, 5.045], [1.518, 8.002, 5.058], [-1.519, 8.006, 5.049], [-4.55, 4.277, 6.282], [-1.527, 4.276, 6.283], [-3.035, 10.41, 6.277], [1.516, 4.271, 6.272], [-4.553, 7.55, 6.796], [-1.516, 7.548, 6.8], [1.516, 7.539, 6.81], [0.002, 1.41, 6.812], [-6.067, 6.563, 7.188], [-0.006, 6.555, 7.19], [3.035, 6.563, 7.202], [-3.034, 6.573, 7.204], [-0.004, 4.624, 7.394], [3.038, 4.634, 7.393], [-1.515, 10.769, 7.397], [-3.038, 4.644, 7.411], [-4.552, 8.87, 8.136], [-1.509, 8.873, 8.145], [-0.013, 2.738, 8.156], [-3.036, 2.721, 8.187], [1.512, 4.815, 8.808], [-3.028, 10.959, 8.83], [-4.522, 4.824, 8.837], [-1.559, 4.798, 8.858], [-3.02, 9.086, 9.509], [1.5, 2.945, 9.516], [0.016, 9.062, 9.534], [-1.54, 2.914, 9.566], [0.004, 7.152, 9.978], [-6.096, 7.193, 9.987], [-3.027, 7.206, 10.039], [-4.559, 6.217, 10.036], [1.53, 6.172, 10.045], [3.067, 7.138, 10.063], [-1.528, 6.181, 10.058], [-7.564, 6.144, 10.132], [-4.552, 9.394, 10.66], [-1.479, 9.468, 10.674], [-0.046, 3.325, 10.702], [-3.059, 3.122, 10.829], [1.531, 5.286, 11.74], [-4.57, 5.557, 11.798], [-2.979, 11.375, 11.833], [-1.504, 5.541, 11.85], [3.064, 4.355, 12.005], [-0.066, 4.458, 12.024], [-1.36, 10.489, 12.098], [-3.262, 2.834, 12.577], [-3.058, 6.031, 12.806], [-4.669, 9.738, 13.586], [0.111, 3.713, 13.607], [-0.889, 8.671, 14.164], [-3.543, 8.403, 14.232], [1.378, 7.036, 14.492], [-1.257, 2.916, 14.525], [1.549, 4.229, 14.652], [-3.454, 4.403, 14.753], [-2.088, 9.703, 16.531], [0.397, 8.588, 16.649], [-1.944, 6.895, 16.563], [-4.468, 8.006, 16.675], [2.923, 7.479, 16.748], [0.532, 5.787, 16.792], [-6.8, 6.327, 16.912], [0.641, 2.948, 16.847], [-1.783, 4.178, 16.854], [3.089, 4.737, 16.919], [-4.37, 5.276, 16.976], [-0.325, 7.16, 19.081], [-0.452, 9.908, 19.181], [-2.931, 11.04, 19.184], [2.118, 6.04, 19.186], [-2.647, 5.499, 19.137], [-5.159, 6.595, 19.194], [-0.07, 1.571, 19.222], [-2.53, 2.666, 19.112], [-2.787, 8.292, 18.934], [2.298, 3.231, 19.088], [-0.151, 4.381, 19.174], [0.457, 8.572, 21.521], [-4.277, 5.25, 21.552], [-6.732, 6.39, 21.518], [-1.632, 1.378, 21.627], [-1.912, 7.016, 21.405], [-4.434, 8.075, 21.36], [0.701, 3.091, 21.476], [-1.776, 4.202, 21.431], [-2.078, 9.728, 21.496], [3.033, 4.761, 21.412], [0.503, 5.864, 21.872]]}, "structure_relaxed_in_r2scan": {"lattice_angstrom": [[4.557, 6.128, 0.0], [-7.596, 6.128, 0.0], [2.786, 1.555, 39.908]], "species": ["Al", "Al", "Al", "Al", "Al", "Al", "Al", "Al", "Al", "Al", "Al", "Al", "Ga", "Al", "Al", "Al", "Al", "Al", "O", "Al", "Al", "Al", "Al", "O", "O", "O", "O", "O", "O", "O", "O", "Ga", "Ga", "Ga", "O", "Ga", "O", "O", "O", "Ga", "Ga", "Ga", "Ga", "O", "O", "O", "O", "O", "O", "O", "O", "Ga", "Ga", "Ga", "Ga", "O", "O", "O", "O", "Ga", "Ga", "Ga", "Ga", "O", "O", "O", "O", "O", "O", "O", "O", "Ga", "Ga", "Ga", "Ga", "O", "O", "O", "O", "Ga", "Ga", "Ga", "Ga", "O", "O", "O", "O", "O", "O", "O", "O", "Ga", "Ga", "Ga", "Ga", "O", "O", "O", "O", "Ga", "Ga", "Ga", "Ga", "O", "O", "O", "O", "O", "O", "O", "O", "Ga", "Ga", "Ga", "Ga", "O", "O", "O", "O", "Ga", "Ga", "Ga", "Ga", "O", "O", "O", "O", "O", "O", "O", "O", "Ga", "Ga", "Ga", "Ga", "O", "O", "O", "O", "Ga", "Ga", "Ga", "Ga", "O", "O", "O", "O", "O", "O", "O", "O", "Ga", "Ga", "Ga", "Ga", "O", "O", "O", "O", "Ga", "Ga", "Ga", "Ga", "O", "O", "O", "O", "O", "O", "O", "O", "Ga", "Ga", "Ga", "Ga", "O", "O", "O", "Ga", "Ga", "O", "Ga", "Ga", "O", "O", "O", "O", "O", "O", "O", "O", "Al", "Al", "Al", "Al", "Al", "O", "O", "Al", "Al", "Al", "Al", "Al", "Al", "Al", "Al", "Al", "Al", "Al", "Al", "Al", "Al", "Al", "Al", "Al", "Al", "Al", "Al", "Al", "Al", "Al", "Al", "Al", "Al", "Al", "Al", "Al", "Al", "Al", "Al", "Al", "Al", "Al", "Al", "Al", "Al", "Al"], "cartesian_positions_angstrom": [[-0.965, 2.578, -16.104], [-0.297, 7.546, -15.989], [1.849, 3.431, -16.143], [-5.947, 6.777, -16.161], [2.244, 6.297, -16.059], [-0.584, 10.217, -16.16], [-3.132, 7.975, -16.03], [-3.199, 10.775, -15.824], [-2.785, 4.964, -15.163], [-0.011, 4.998, -14.967], [-0.211, 0.765, -14.065], [-4.602, 6.799, -13.941], [-1.562, 7.101, -13.728], [1.455, 7.156, -13.722], [0.029, 9.39, -13.688], [-3.034, 9.277, -13.566], [-1.511, 3.189, -13.52], [1.313, 3.03, -13.48], [-4.637, 8.464, -13.165], [-6.089, 5.361, -12.267], [-3.053, 5.343, -12.26], [0.017, 5.388, -12.24], [3.017, 5.445, -12.204], [-3.061, 10.312, -11.872], [-4.548, 4.135, -11.864], [1.538, 4.189, -11.861], [-1.535, 4.18, -11.834], [-6.088, 6.136, -10.661], [-3.054, 6.139, -10.665], [-0.005, 6.128, -10.624], [3.039, 6.162, -10.603], [-3.047, 9.464, -10.149], [-0.003, 9.448, -10.151], [1.53, 3.344, -10.138], [-1.529, 8.448, -10.022], [-1.521, 3.33, -10.122], [0.008, 2.334, -10.02], [1.52, 8.447, -9.992], [-4.56, 8.452, -9.983], [-4.565, 6.538, -9.555], [-1.535, 6.543, -9.547], [0.01, 0.424, -9.521], [1.509, 6.55, -9.509], [-3.038, 10.764, -8.811], [-4.563, 4.633, -8.82], [1.519, 4.641, -8.802], [-1.527, 4.642, -8.806], [-6.08, 6.738, -8.136], [-3.042, 6.734, -8.14], [-0.004, 6.739, -8.125], [3.04, 6.741, -8.114], [-1.52, 10.955, -7.428], [-3.043, 4.834, -7.426], [3.039, 4.834, -7.419], [-0.003, 4.837, -7.418], [-0.001, 2.916, -7.136], [-1.522, 9.037, -7.137], [-3.04, 2.916, -7.129], [-4.558, 9.042, -7.126], [-3.041, 8.052, -6.81], [-6.077, 8.058, -6.807], [-0.002, 8.059, -6.803], [-1.52, 1.935, -6.798], [-3.035, 11.323, -6.267], [-4.561, 5.197, -6.27], [1.518, 5.2, -6.264], [-1.523, 5.2, -6.266], [-0.0, 7.618, -5.026], [-1.519, 1.49, -5.024], [-3.038, 7.617, -5.03], [-6.078, 7.618, -5.029], [-3.038, 10.878, -4.484], [-4.557, 4.751, -4.484], [1.519, 4.751, -4.484], [-1.519, 4.751, -4.484], [0.0, 3.757, -4.196], [-4.557, 9.885, -4.196], [-3.038, 3.757, -4.196], [-1.519, 9.885, -4.196], [0.0, 1.848, -3.866], [-4.557, 7.976, -3.866], [1.519, 7.976, -3.866], [-1.519, 7.976, -3.866], [-3.038, 12.213, -3.178], [-4.557, 6.085, -3.178], [1.519, 6.085, -3.178], [-1.519, 6.085, -3.178], [0.0, 8.141, -2.462], [-1.519, 2.013, -2.462], [-3.038, 8.141, -2.462], [-6.076, 8.141, -2.462], [0.0, 6.251, -1.775], [3.038, 6.251, -1.775], [-3.038, 6.251, -1.775], [-6.076, 6.251, -1.775], [0.0, 4.341, -1.445], [3.038, 4.341, -1.445], [-3.038, 4.341, -1.445], [-1.519, 10.469, -1.445], [0.0, 9.476, -1.156], [-1.519, 3.348, -1.156], [-3.038, 9.476, -1.156], [1.519, 3.348, -1.156], [0.0, 0.476, -0.616], [-4.557, 6.604, -0.616], [1.519, 6.604, -0.616], [-1.519, 6.604, -0.616], [0.0, 9.008, 0.616], [-1.519, 2.88, 0.616], [-3.038, 9.008, 0.616], [1.519, 2.88, 0.616], [0.0, 0.008, 1.156], [-4.557, 6.136, 1.156], [1.519, 6.136, 1.156], [-1.519, 6.136, 1.156], [0.0, 5.143, 1.445], [3.038, 5.143, 1.445], [-3.038, 5.143, 1.445], [-6.076, 5.143, 1.445], [0.0, 3.233, 1.775], [-4.557, 9.361, 1.775], [-3.038, 3.233, 1.775], [-1.519, 9.361, 1.775], [0.0, 1.343, 2.462], [-4.557, 7.471, 2.462], [1.519, 7.471, 2.462], [-1.519, 7.471, 2.462], [0.0, 9.527, 3.178], [-1.519, 3.399, 3.178], [-3.038, 9.527, 3.178], [1.519, 3.399, 3.178], [0.0, 7.636, 3.866], [-1.519, 1.509, 3.866], [-3.038, 7.636, 3.866], [-6.076, 7.636, 3.866], [0.0, 5.727, 4.196], [3.038, 5.727, 4.196], [-3.038, 5.727, 4.196], [-6.076, 5.727, 4.196], [-4.557, 4.734, 4.484], [-1.519, 4.734, 4.484], [-3.038, 10.861, 4.484], [1.519, 4.734, 4.484], [-0.001, 1.858, 5.036], [-4.557, 7.994, 5.025], [1.518, 7.991, 5.035], [-1.52, 7.995, 5.026], [-4.554, 4.277, 6.265], [-1.528, 4.276, 6.266], [-3.038, 10.411, 6.262], [1.513, 4.272, 6.258], [-4.557, 7.558, 6.801], [-1.521, 7.553, 6.802], [1.511, 7.546, 6.812], [-0.002, 1.416, 6.817], [-6.071, 6.56, 7.13], [-0.009, 6.551, 7.123], [3.031, 6.561, 7.142], [-3.039, 6.566, 7.132], [-0.009, 4.628, 7.411], [3.035, 4.635, 7.409], [-1.518, 10.768, 7.413], [-3.042, 4.644, 7.422], [-4.561, 8.881, 8.117], [-1.515, 8.88, 8.119], [-0.019, 2.746, 8.14], [-3.041, 2.733, 8.159], [1.505, 4.828, 8.789], [-3.034, 10.969, 8.808], [-4.534, 4.834, 8.816], [-1.564, 4.813, 8.831], [-3.026, 9.092, 9.524], [1.485, 2.956, 9.536], [0.008, 9.064, 9.548], [-1.552, 2.918, 9.577], [-0.01, 7.147, 9.918], [-6.109, 7.196, 9.946], [-3.046, 7.202, 9.964], [-4.577, 6.21, 10.066], [1.518, 6.176, 10.071], [3.063, 7.132, 10.011], [-1.546, 6.182, 10.082], [-7.568, 6.136, 10.16], [-4.564, 9.417, 10.641], [-1.491, 9.474, 10.646], [-0.061, 3.356, 10.683], [-3.061, 3.114, 10.798], [1.512, 5.266, 11.719], [-4.594, 5.533, 11.785], [-2.984, 11.355, 11.818], [-1.541, 5.539, 11.84], [3.054, 4.354, 12.024], [-0.099, 4.464, 12.05], [-1.366, 10.431, 12.15], [-3.246, 2.808, 12.57], [-3.115, 6.039, 12.831], [-4.677, 9.719, 13.584], [0.113, 3.676, 13.596], [-0.838, 8.739, 14.17], [-3.494, 8.399, 14.183], [1.376, 7.013, 14.47], [-1.207, 2.845, 14.549], [1.545, 4.203, 14.649], [-3.342, 4.377, 14.749], [-2.071, 9.677, 16.544], [0.44, 8.578, 16.668], [-1.926, 6.908, 16.446], [-4.446, 8.025, 16.645], [2.93, 7.439, 16.772], [0.55, 5.755, 16.774], [-6.771, 6.332, 16.899], [0.677, 2.933, 16.843], [-1.772, 4.151, 16.851], [3.087, 4.708, 16.95], [-4.353, 5.277, 16.92], [-0.324, 7.126, 19.109], [-0.469, 9.884, 19.153], [-2.939, 11.006, 19.21], [2.134, 6.035, 19.266], [-2.663, 5.468, 19.125], [-5.151, 6.56, 19.204], [-0.059, 1.566, 19.226], [-2.535, 2.649, 19.144], [-2.785, 8.235, 18.917], [2.304, 3.184, 19.123], [-0.161, 4.345, 19.185], [0.48, 8.564, 21.526], [-4.242, 5.247, 21.562], [-6.698, 6.401, 21.564], [-1.616, 1.363, 21.766], [-1.924, 6.99, 21.428], [-4.444, 8.044, 21.445], [0.707, 3.11, 21.544], [-1.763, 4.18, 21.44], [-2.036, 9.693, 21.554], [3.07, 4.742, 21.495], [0.51, 5.852, 22.003]]}}, {"contact_face": "(100)", "contact_strains_percent": [-2.9, -3.8], "area_angstrom2": 74.5, "formula": "Al65Ga65O107", "electron_barrier_eV": -0.03, "hole_barrier_eV": 4.21, "interface_energy_J_per_m2": -2.28, "rough_electron_barriers_at_the_semiconductors_upper_and_lower_faces_from_the_field_in_its_middle_eV": [0.03, -0.09], "k_mesh": [4, 2, 1], "largest_force_eV_per_angstrom": 0.096, "relaxation_settled": true, "thickest_mixed_layer_angstrom": 1.7, "contact_atoms": 65, "contact_atoms_over_3.6_angstrom_from_the_semiconductors": 36, "structure_from_the_learned_potential": {"lattice_angstrom": [[-6.077, 0.0, 0.0], [0.0, -12.256, 0.0], [1.045, -4.615, 38.862]], "species": ["Al", "Al", "Al", "Al", "Al", "Al", "Al", "Al", "Al", "Al", "O", "Al", "Al", "Al", "Al", "Al", "Al", "O", "Al", "Al", "Al", "Al", "O", "O", "O", "O", "O", "O", "O", "O", "Ga", "O", "Ga", "O", "Ga", "Ga", "O", "O", "Ga", "Ga", "Ga", "Ga", "O", "O", "O", "O", "O", "O", "O", "O", "Ga", "Ga", "Ga", "Ga", "O", "O", "O", "O", "Ga", "Ga", "Ga", "Ga", "O", "O", "O", "O", "O", "O", "O", "O", "Ga", "Ga", "Ga", "Ga", "O", "O", "O", "O", "Ga", "Ga", "Ga", "Ga", "O", "O", "O", "O", "O", "O", "O", "O", "Ga", "Ga", "Ga", "Ga", "O", "O", "O", "O", "Ga", "Ga", "Ga", "Ga", "O", "O", "O", "O", "O", "O", "O", "O", "Ga", "Ga", "Ga", "Ga", "O", "O", "O", "O", "Ga", "Ga", "Ga", "Ga", "O", "O", "O", "O", "O", "O", "O", "O", "Ga", "Ga", "Ga", "Ga", "O", "O", "O", "O", "Ga", "Ga", "Ga", "Ga", "O", "O", "O", "O", "O", "O", "O", "O", "Ga", "Ga", "Ga", "Ga", "O", "O", "O", "O", "Ga", "Ga", "Ga", "Ga", "O", "O", "O", "O", "O", "O", "O", "O", "Ga", "Ga", "Ga", "Ga", "O", "O", "Ga", "O", "O", "Ga", "Ga", "Ga", "O", "O", "O", "O", "O", "O", "O", "O", "Al", "Al", "Al", "Al", "Al", "O", "Ga", "Al", "Al", "Al", "Al", "Al", "Al", "Al", "Al", "Al", "Al", "Al", "Al", "Al", "Al", "Al", "Al", "Al", "Al", "Al", "Al", "Al", "Al", "Al", "Al", "Al", "Al", "Al", "Al", "Al", "Al", "Al", "Al", "Al", "Al", "Al", "Al", "Al", "Al", "Al", "Al"], "cartesian_positions_angstrom": [[-2.55, -4.319, -15.847], [-2.409, -10.436, -15.912], [-4.88, -11.582, -15.795], [-5.036, -5.524, -15.719], [-6.12, -9.153, -15.688], [-3.629, -1.737, -15.536], [-3.72, -7.943, -15.641], [-1.245, -0.666, -15.501], [-1.352, -6.8, -15.643], [-5.995, -2.97, -15.197], [-4.536, -2.439, -13.965], [-1.104, -4.879, -13.823], [-0.223, -11.209, -13.602], [-1.784, -8.981, -13.607], [-3.178, -11.458, -13.632], [-4.584, -9.13, -13.425], [-3.467, -3.731, -13.208], [-4.162, -5.343, -12.731], [-5.677, -6.265, -12.26], [-2.956, -6.656, -12.18], [-4.643, -1.08, -12.272], [-1.572, -1.009, -12.174], [-4.578, -7.838, -12.019], [-1.728, -8.025, -12.011], [-3.082, -2.246, -11.897], [-0.084, -2.012, -11.809], [-4.579, -12.346, -10.738], [-1.591, -12.282, -10.699], [-6.027, -6.048, -10.581], [-2.967, -6.092, -10.535], [-1.57, -8.849, -10.252], [-0.037, -9.885, -10.242], [-4.61, -8.833, -10.2], [-3.101, -9.883, -10.188], [-0.009, -2.792, -10.09], [-3.032, -2.827, -10.02], [-4.563, -3.807, -9.988], [-1.511, -3.818, -9.969], [-0.026, -11.842, -9.602], [-3.091, -11.812, -9.585], [-1.473, -5.706, -9.431], [-4.518, -5.684, -9.411], [-1.496, -7.631, -8.848], [-4.556, -7.605, -8.834], [-0.018, -1.46, -8.815], [-3.052, -1.458, -8.812], [-1.53, -11.612, -8.212], [-4.575, -11.61, -8.223], [-6.067, -5.517, -8.086], [-3.028, -5.515, -8.074], [-1.526, -1.258, -7.416], [-4.57, -1.268, -7.417], [-6.071, -7.457, -7.401], [-3.028, -7.453, -7.4], [-6.07, -9.37, -7.224], [-3.036, -9.367, -7.22], [-4.56, -3.196, -7.172], [-1.526, -3.189, -7.165], [-1.515, -10.332, -6.823], [-4.554, -10.332, -6.82], [-0.007, -4.164, -6.78], [-3.041, -4.166, -6.77], [-4.552, -7.091, -6.284], [-3.048, -0.896, -6.282], [-1.513, -7.088, -6.284], [-0.004, -0.895, -6.279], [-4.557, -10.772, -5.058], [-3.039, -4.654, -5.032], [-1.519, -10.768, -5.058], [-0.001, -4.65, -5.039], [-4.557, -7.505, -4.484], [-3.038, -1.377, -4.484], [-1.519, -7.505, -4.484], [0.0, -1.377, -4.484], [-4.557, -2.371, -4.196], [-3.038, -8.498, -4.196], [-1.519, -2.371, -4.196], [0.0, -8.498, -4.196], [-4.557, -4.28, -3.866], [-3.038, -10.408, -3.866], [-1.519, -4.28, -3.866], [0.0, -10.408, -3.866], [-4.557, -6.171, -3.178], [-3.038, -0.043, -3.178], [-1.519, -6.171, -3.178], [0.0, -0.043, -3.178], [-4.557, -10.242, -2.462], [-3.038, -4.115, -2.462], [-1.519, -10.242, -2.462], [0.0, -4.115, -2.462], [-4.557, -12.133, -1.775], [-3.038, -6.005, -1.775], [-1.519, -12.133, -1.775], [0.0, -6.005, -1.775], [-4.557, -1.787, -1.445], [-3.038, -7.915, -1.445], [-1.519, -1.787, -1.445], [0.0, -7.915, -1.445], [-4.557, -8.908, -1.156], [-3.038, -2.78, -1.156], [-1.519, -8.908, -1.156], [0.0, -2.78, -1.156], [-4.557, -5.652, -0.616], [-3.038, -11.78, -0.616], [-1.519, -5.652, -0.616], [0.0, -11.78, -0.616], [-4.557, -9.376, 0.616], [-3.038, -3.248, 0.616], [-1.519, -9.376, 0.616], [0.0, -3.248, 0.616], [-4.557, -6.119, 1.156], [-3.038, -12.247, 1.156], [-1.519, -6.119, 1.156], [0.0, -12.247, 1.156], [-4.557, -0.985, 1.445], [-3.038, -7.113, 1.445], [-1.519, -0.985, 1.445], [0.0, -7.113, 1.445], [-4.557, -2.894, 1.775], [-3.038, -9.022, 1.775], [-1.519, -2.894, 1.775], [0.0, -9.022, 1.775], [-4.557, -4.785, 2.462], [-3.038, -10.913, 2.462], [-1.519, -4.785, 2.462], [0.0, -10.913, 2.462], [-4.557, -8.857, 3.178], [-3.038, -2.729, 3.178], [-1.519, -8.857, 3.178], [0.0, -2.729, 3.178], [-4.557, -10.747, 3.866], [-3.038, -4.619, 3.866], [-1.519, -10.747, 3.866], [0.0, -4.619, 3.866], [-4.557, -0.401, 4.196], [-3.038, -6.529, 4.196], [-1.519, -0.401, 4.196], [0.0, -6.529, 4.196], [-4.557, -7.522, 4.484], [-3.038, -1.394, 4.484], [-1.519, -7.522, 4.484], [0.0, -1.394, 4.484], [-4.556, -4.26, 5.045], [-3.039, -10.38, 5.05], [-1.519, -4.261, 5.048], [0.001, -10.376, 5.053], [-4.561, -7.987, 6.282], [-3.042, -1.851, 6.268], [-1.512, -7.987, 6.283], [-0.003, -1.853, 6.265], [-4.551, -4.724, 6.798], [-1.516, -4.726, 6.801], [-3.038, -10.826, 6.812], [0.001, -10.819, 6.814], [-3.034, -5.716, 7.176], [-1.517, -11.806, 7.181], [-4.559, -11.807, 7.19], [-6.071, -5.698, 7.19], [-1.521, -1.48, 7.384], [-4.563, -1.485, 7.387], [-3.036, -7.64, 7.407], [-6.074, -7.621, 7.423], [-4.568, -3.392, 8.125], [-1.519, -3.392, 8.13], [-3.038, -9.509, 8.165], [-6.07, -9.527, 8.204], [-0.008, -1.297, 8.79], [-3.035, -1.303, 8.796], [-4.586, -7.448, 8.848], [-1.478, -7.446, 8.856], [-3.042, -3.191, 9.494], [-0.016, -3.19, 9.507], [-4.534, -9.318, 9.566], [-1.498, -9.303, 9.591], [-3.066, -5.081, 9.945], [-1.542, -11.209, 10.025], [-0.007, -12.187, 10.02], [-0.038, -5.084, 10.043], [-4.533, -11.223, 10.046], [-4.584, -6.072, 10.071], [-1.565, -6.093, 10.101], [-3.03, 0.011, 10.084], [-4.557, -2.806, 10.633], [-1.536, -2.838, 10.672], [-3.008, -8.846, 10.682], [-6.049, -9.156, 10.854], [-0.026, -0.769, 11.719], [-3.037, -0.857, 11.792], [-4.599, -6.778, 11.82], [-1.623, -6.807, 11.857], [-4.603, -1.738, 12.038], [-1.487, -1.792, 12.093], [-3.157, -7.892, 12.17], [-5.868, -9.469, 12.586], [-0.074, -6.433, 12.764], [-4.142, -9.209, 13.042], [-5.806, -3.722, 13.242], [-3.806, -10.073, 14.646], [-0.177, -11.417, 14.683], [-1.371, -8.888, 14.739], [-1.569, -2.713, 14.782], [-2.706, -0.267, 14.763], [-2.676, -6.547, 14.965], [-5.052, -1.665, 14.869], [-3.835, -4.142, 14.987], [-5.154, -7.574, 15.01], [-0.334, -5.22, 15.154], [-3.302, -8.342, 16.937], [-0.888, -7.12, 17.038], [-4.493, -5.851, 17.064], [-2.029, -10.755, 16.819], [-5.7, -9.553, 16.818], [-3.273, -2.166, 16.924], [-0.842, -0.961, 16.833], [-4.484, -11.969, 16.885], [-2.065, -4.616, 17.079], [-5.697, -3.383, 17.02], [-1.486, -8.92, 18.997], [-5.092, -7.715, 19.079], [-2.688, -6.485, 19.131], [-0.251, -11.345, 18.956], [-3.894, -10.162, 18.957], [-1.439, -2.759, 19.023], [-5.088, -1.522, 19.003], [-2.649, -0.321, 18.976], [-0.216, -5.261, 19.094], [-3.875, -4.004, 19.079], [-5.719, -9.553, 21.032], [-3.364, -8.259, 21.214], [-0.825, -7.095, 21.173], [-4.496, -11.973, 21.109], [-2.095, -10.74, 21.066], [-5.663, -3.392, 21.069], [-3.259, -2.122, 21.078], [-0.839, -0.89, 21.052], [-4.495, -5.862, 21.274], [-2.021, -4.646, 21.08]]}, "structure_relaxed_in_r2scan": {"lattice_angstrom": [[-6.077, 0.0, 0.0], [0.0, -12.256, 0.0], [1.023, -4.677, 38.873]], "species": ["Al", "Al", "Al", "Al", "Al", "Al", "Al", "Al", "Al", "Al", "O", "Al", "Al", "Al", "Al", "Al", "Al", "O", "Al", "Al", "Al", "Al", "O", "O", "O", "O", "O", "O", "O", "O", "Ga", "O", "Ga", "O", "Ga", "Ga", "O", "O", "Ga", "Ga", "Ga", "Ga", "O", "O", "O", "O", "O", "O", "O", "O", "Ga", "Ga", "Ga", "Ga", "O", "O", "O", "O", "Ga", "Ga", "Ga", "Ga", "O", "O", "O", "O", "O", "O", "O", "O", "Ga", "Ga", "Ga", "Ga", "O", "O", "O", "O", "Ga", "Ga", "Ga", "Ga", "O", "O", "O", "O", "O", "O", "O", "O", "Ga", "Ga", "Ga", "Ga", "O", "O", "O", "O", "Ga", "Ga", "Ga", "Ga", "O", "O", "O", "O", "O", "O", "O", "O", "Ga", "Ga", "Ga", "Ga", "O", "O", "O", "O", "Ga", "Ga", "Ga", "Ga", "O", "O", "O", "O", "O", "O", "O", "O", "Ga", "Ga", "Ga", "Ga", "O", "O", "O", "O", "Ga", "Ga", "Ga", "Ga", "O", "O", "O", "O", "O", "O", "O", "O", "Ga", "Ga", "Ga", "Ga", "O", "O", "O", "O", "Ga", "Ga", "Ga", "Ga", "O", "O", "O", "O", "O", "O", "O", "O", "Ga", "Ga", "Ga", "Ga", "O", "O", "Ga", "O", "O", "Ga", "Ga", "Ga", "O", "O", "O", "O", "O", "O", "O", "O", "Al", "Al", "Al", "Al", "Al", "O", "Ga", "Al", "Al", "Al", "Al", "Al", "Al", "Al", "Al", "Al", "Al", "Al", "Al", "Al", "Al", "Al", "Al", "Al", "Al", "Al", "Al", "Al", "Al", "Al", "Al", "Al", "Al", "Al", "Al", "Al", "Al", "Al", "Al", "Al", "Al", "Al", "Al", "Al", "Al", "Al", "Al"], "cartesian_positions_angstrom": [[-2.566, -4.275, -15.779], [-2.446, -10.333, -15.912], [-4.876, -11.547, -15.817], [-5.052, -5.443, -15.662], [-6.108, -9.14, -15.708], [-3.67, -1.711, -15.458], [-3.737, -7.841, -15.603], [-1.285, -0.582, -15.49], [-1.332, -6.796, -15.646], [-6.067, -2.91, -15.145], [-4.593, -2.379, -13.897], [-1.099, -4.953, -13.811], [-0.202, -11.189, -13.601], [-1.753, -8.911, -13.607], [-3.187, -11.456, -13.648], [-4.587, -9.073, -13.465], [-3.47, -3.702, -13.248], [-4.141, -5.258, -12.61], [-5.646, -6.23, -12.255], [-2.906, -6.603, -12.2], [-4.67, -1.043, -12.324], [-1.58, -0.957, -12.225], [-4.571, -7.822, -11.983], [-1.738, -8.044, -11.956], [-3.074, -2.266, -11.881], [-0.106, -1.982, -11.773], [-4.593, -12.374, -10.7], [-1.605, -12.304, -10.669], [-6.004, -6.05, -10.554], [-2.948, -6.115, -10.507], [-1.576, -8.868, -10.256], [-0.035, -9.887, -10.146], [-4.609, -8.818, -10.256], [-3.112, -9.888, -10.1], [-0.009, -2.79, -10.109], [-3.031, -2.825, -10.059], [-4.564, -3.796, -9.905], [-1.508, -3.813, -9.887], [-0.037, -11.849, -9.63], [-3.108, -11.819, -9.608], [-1.452, -5.712, -9.444], [-4.495, -5.689, -9.427], [-1.491, -7.647, -8.812], [-4.55, -7.623, -8.813], [-0.02, -1.477, -8.78], [-3.053, -1.484, -8.786], [-1.529, -11.624, -8.183], [-4.572, -11.631, -8.187], [-6.066, -5.53, -8.056], [-3.029, -5.526, -8.047], [-1.529, -1.258, -7.437], [-4.572, -1.269, -7.435], [-6.066, -7.462, -7.419], [-3.023, -7.457, -7.42], [-6.067, -9.368, -7.14], [-3.031, -9.364, -7.14], [-4.564, -3.191, -7.089], [-1.526, -3.184, -7.082], [-1.511, -10.345, -6.825], [-4.549, -10.346, -6.825], [-0.008, -4.173, -6.782], [-3.043, -4.172, -6.774], [-4.548, -7.093, -6.267], [-3.048, -0.894, -6.261], [-1.51, -7.089, -6.265], [-0.007, -0.892, -6.257], [-4.556, -10.761, -5.032], [-3.039, -4.646, -5.01], [-1.518, -10.759, -5.032], [-0.001, -4.644, -5.014], [-4.557, -7.505, -4.484], [-3.038, -1.377, -4.484], [-1.519, -7.505, -4.484], [0.0, -1.377, -4.484], [-4.557, -2.371, -4.196], [-3.038, -8.498, -4.196], [-1.519, -2.371, -4.196], [0.0, -8.498, -4.196], [-4.557, -4.28, -3.866], [-3.038, -10.408, -3.866], [-1.519, -4.28, -3.866], [0.0, -10.408, -3.866], [-4.557, -6.171, -3.178], [-3.038, -0.043, -3.178], [-1.519, -6.171, -3.178], [0.0, -0.043, -3.178], [-4.557, -10.242, -2.462], [-3.038, -4.115, -2.462], [-1.519, -10.242, -2.462], [0.0, -4.115, -2.462], [-4.557, -12.133, -1.775], [-3.038, -6.005, -1.775], [-1.519, -12.133, -1.775], [0.0, -6.005, -1.775], [-4.557, -1.787, -1.445], [-3.038, -7.915, -1.445], [-1.519, -1.787, -1.445], [0.0, -7.915, -1.445], [-4.557, -8.908, -1.156], [-3.038, -2.78, -1.156], [-1.519, -8.908, -1.156], [0.0, -2.78, -1.156], [-4.557, -5.652, -0.616], [-3.038, -11.78, -0.616], [-1.519, -5.652, -0.616], [0.0, -11.78, -0.616], [-4.557, -9.376, 0.616], [-3.038, -3.248, 0.616], [-1.519, -9.376, 0.616], [0.0, -3.248, 0.616], [-4.557, -6.119, 1.156], [-3.038, -12.247, 1.156], [-1.519, -6.119, 1.156], [0.0, -12.247, 1.156], [-4.557, -0.985, 1.445], [-3.038, -7.113, 1.445], [-1.519, -0.985, 1.445], [0.0, -7.113, 1.445], [-4.557, -2.894, 1.775], [-3.038, -9.022, 1.775], [-1.519, -2.894, 1.775], [0.0, -9.022, 1.775], [-4.557, -4.785, 2.462], [-3.038, -10.913, 2.462], [-1.519, -4.785, 2.462], [0.0, -10.913, 2.462], [-4.557, -8.857, 3.178], [-3.038, -2.729, 3.178], [-1.519, -8.857, 3.178], [0.0, -2.729, 3.178], [-4.557, -10.747, 3.866], [-3.038, -4.619, 3.866], [-1.519, -10.747, 3.866], [0.0, -4.619, 3.866], [-4.557, -0.401, 4.196], [-3.038, -6.529, 4.196], [-1.519, -0.401, 4.196], [0.0, -6.529, 4.196], [-4.557, -7.522, 4.484], [-3.038, -1.394, 4.484], [-1.519, -7.522, 4.484], [0.0, -1.394, 4.484], [-4.555, -4.272, 5.023], [-3.039, -10.39, 5.024], [-1.519, -4.271, 5.025], [0.0, -10.386, 5.026], [-4.557, -7.985, 6.263], [-3.039, -1.861, 6.246], [-1.512, -7.989, 6.262], [-0.003, -1.862, 6.245], [-4.551, -4.719, 6.804], [-1.516, -4.718, 6.806], [-3.041, -10.826, 6.81], [-0.002, -10.819, 6.812], [-3.033, -5.718, 7.113], [-1.519, -11.817, 7.1], [-4.561, -11.821, 7.106], [-6.072, -5.706, 7.109], [-1.52, -1.488, 7.399], [-4.56, -1.495, 7.402], [-3.033, -7.638, 7.427], [-6.071, -7.622, 7.433], [-4.565, -3.384, 8.099], [-1.519, -3.388, 8.113], [-3.038, -9.507, 8.13], [-6.071, -9.517, 8.162], [-0.01, -1.286, 8.76], [-3.029, -1.295, 8.757], [-4.582, -7.436, 8.828], [-1.48, -7.434, 8.819], [-3.039, -3.187, 9.52], [-0.011, -3.184, 9.536], [-4.523, -9.32, 9.572], [-1.485, -9.304, 9.598], [-3.077, -5.088, 9.908], [-1.54, -11.221, 9.947], [-0.001, -12.195, 10.045], [-0.03, -5.088, 9.953], [-4.525, -11.238, 9.956], [-4.588, -6.09, 10.13], [-1.562, -6.083, 10.108], [-3.026, -0.002, 10.097], [-4.55, -2.766, 10.604], [-1.533, -2.822, 10.663], [-2.999, -8.831, 10.639], [-6.035, -9.185, 10.808], [-0.018, -0.798, 11.69], [-3.031, -0.881, 11.745], [-4.635, -6.854, 11.824], [-1.629, -6.824, 11.808], [-4.594, -1.764, 12.092], [-1.483, -1.806, 12.146], [-3.143, -7.945, 12.195], [-5.866, -9.46, 12.576], [-0.127, -6.578, 12.835], [-4.107, -9.333, 12.937], [-5.73, -3.784, 13.24], [-3.813, -10.113, 14.567], [-0.198, -11.383, 14.694], [-1.345, -8.877, 14.644], [-1.525, -2.727, 14.752], [-2.675, -0.286, 14.714], [-2.661, -6.583, 14.936], [-5.034, -1.61, 14.845], [-3.79, -4.158, 14.963], [-5.144, -7.585, 15.096], [-0.346, -5.236, 15.128], [-3.308, -8.361, 16.971], [-0.902, -7.119, 17.077], [-4.485, -5.849, 17.089], [-2.048, -10.74, 16.765], [-5.727, -9.553, 16.86], [-3.274, -2.165, 16.905], [-0.84, -0.942, 16.826], [-4.492, -11.952, 16.888], [-2.056, -4.627, 17.064], [-5.701, -3.385, 17.014], [-1.486, -8.922, 19.056], [-5.114, -7.716, 19.135], [-2.693, -6.489, 19.158], [-0.26, -11.356, 18.947], [-3.918, -10.146, 19.017], [-1.449, -2.78, 18.998], [-5.105, -1.533, 18.978], [-2.671, -0.314, 18.958], [-0.219, -5.264, 19.111], [-3.891, -4.011, 19.09], [-5.736, -9.537, 21.092], [-3.369, -8.263, 21.248], [-0.859, -7.106, 21.265], [-4.515, -11.968, 21.121], [-2.098, -10.748, 21.109], [-5.687, -3.404, 21.064], [-3.285, -2.136, 21.04], [-0.865, -0.93, 21.014], [-4.527, -5.877, 21.304], [-2.033, -4.65, 21.086]]}}], "notes_on_the_results": {"notes": ["in cells 1, 2, 3 and 4 one or more of the contact's atoms have at least four O neighbours, as in their oxide, which the mixed layer's thickness can miss; the barrier is that of this reacted interface", "in cells 1, 2, 3 and 4 the two interfaces together hold much more O than the semiconductor's formula gives, as the search could add and remove atoms; a real contact with less O to draw on could have another barrier", "at electron barriers under 0.31 eV the Fermi level is inside r²SCAN's own conduction band, whose electrons may hold the barrier up", "in 3 of its 4 cells the two crystals have mixed, so the interface isn't abrupt: the barrier there is that of the mixed layer found, and not of the contact's own crystal and face, and the interface energy includes the heat of that reaction, as far as this thin cell and short search let it go", "the search could add or remove atoms at the chemical potentials given, as if from a reservoir, and the interface energy includes what that gained; had the two crystals been their only source, with pure elements left over, the same cells would give −0.59 J/m², or less if those elements reacted in turn", "the valence edge is the highest level on the k-mesh, without spin–orbit coupling, so the gap and the hole barrier may be a little over this method's converged values"]}, "run_times": ["structure search with the learned potential PET-MAD, 6 runs (173 to 237 atoms): 808 to 1,421 s each on 16 vCPUs (AMD EPYC).", "r²SCAN relaxation, 4 runs (231 to 237 atoms): 228 to 506 s each on 16 vCPUs (AMD EPYC, Intel Xeon).", "r²SCAN single point (231 atoms): 520 s on 16 vCPUs (AMD EPYC).", "r²SCAN single point, 3 runs (236 to 237 atoms): 139 to 279 s each on 16 vCPUs (AMD EPYC)."]}